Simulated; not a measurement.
{"formula": "C6H10O3", "space_group": "P3_2", "property": "Bader charges", "method": {"name": "r²SCAN+rVV10, with Bader's analysis of the density", "program": "our DFT code", "known_error": "In our tests on over 100 crystals, our DFT code's and VASP's mean charges of an element differed by 0.01 e in the median, and by about 0.3 e at most, in perchlorates, where our DFT code's match a calculation with all the electrons."}, "notes": ["Sites are numbered by element in the order of the structure's list, and are given only where an element's atoms differ by 0.05 e or more.", "A Bader charge is not an oxidation state: in a salt it's usually smaller, and in an alloy it also counts how the atoms share the space.", "Our own script averages the atoms' charges, and gives any maximum of the density on a bond between two like atoms of a non-metal or metalloid to those atoms.", "The remaining notes are on the crystal's structure and ground state.", "In a crystal of molecules, the gap in r²SCAN+rVV10 was typically 35 to 45% narrower than by G₀W₀ in our tests."], "structure": {"cell": {"a": 9.548, "c": 5.949}, "sites": [["C", "3a", 0.0057, 0.3481, 0], ["C", "3a", 0.0765, 0.4923, 0.8393], ["C", "3a", 0.1157, 0.3816, 0.2017], ["C", "3a", 0.2295, 0.0395, 0.2041], ["C", "3a", 0.3524, 0.1962, 0.0937], ["C", "3a", 0.4686, 0.1648, 0.4078], ["H", "3a", 0.0363, 0.8421, 0.1196], ["H", "3a", 0.0699, 0.2785, 0.3162], ["H", "3a", 0.0899, 0.5994, 0.9256], ["H", "3a", 0.126, 0.4844, 0.2969], ["H", "3a", 0.1951, 0.518, 0.7797], ["H", "3a", 0.1645, 0.0715, 0.3297], ["H", "3a", 0.1761, 0.7628, 0.4805], ["H", "3a", 0.4253, 0.2057, 0.5496], ["H", "3a", 0.4705, 0.0003, 0.0256], ["H", "3a", 0.5866, 0.1801, 0.4454], ["O", "3a", 0.0655, 0.1902, 0.7083], ["O", "3a", 0.3395, 0.2541, 0.9184], ["O", "3a", 0.4873, 0.2683, 0.215]], "relaxed_in": "r²SCAN+rVV10", "starting_structure": "a measured one from the Crystallography Open Database"}, "values": {"mean_charges_e": {"C": 0.43, "H": 0.1, "O": -1.19}, "charges_of_unlike_sites_e": {"C1": 0.07, "C2": -0.03, "C3": -0.03, "C4": 0.58, "C5": 1.64, "C6": 0.37, "H1": 0.63, "H2": 0.04, "H3": 0.02, "H4": 0.01, "H5": 0.02, "H6": 0.06, "H7": 0.02, "H8": 0.06, "H9": 0.02, "H10": 0.1, "O1": -1.2, "O2": -1.25, "O3": -1.13}, "mean_basin_volumes_Å3": {"C": 7.5, "H": 6.3, "O": 16.1}}, "ground_state": {"method": "r²SCAN+rVV10", "program": "our DFT code", "energy_above_hull_meV_per_atom": 152, "magnetic_order": "none"}, "notes_on_the_results": {"notes": ["The remaining notes are on the crystal's structure and ground state.", "Its volume ends 6% smaller than in the measured structure from which it began. The calculation leaves out thermal and zero-point expansion.", "Another structure of this formula, a measured one (COD 1564307) in space group P2_1/c, made of separate C₆H₁₀O₃ molecules whose atoms are bonded differently, lies 21 meV per atom below the crystal."]}, "run_times": {"this_property": ["Our DFT code, r²SCAN+rVV10 single point with Bader charges (57 atoms, 112 k-points): 32 s on 16 vCPUs (Intel Xeon)."]}}